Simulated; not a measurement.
{"formula": "Ba2IrAu", "space_group": "P2_1/m", "property": "Mössbauer parameters", "of": {"nucleus": "193Ir"}, "method": {"name": "r²SCAN", "program": "dft", "known_error": "These runs use's own PAW data, which differ from the ground state's."}, "notes": ["Spin–orbit coupling is left out, which can move the gradients at and beside Ir and Au. In our tests it moved some heavy elements' by next to nothing, and Bi's in Bi₂Se₃ by over half."], "structure": {"cell": {"a": 6.341, "b": 4.643, "c": 8.856, "beta": 92.25}, "sites": [["Ba", "2e", 0.1173, 0.25, 0.1738], ["Ba", "2e", 0.3831, 0.25, 0.6849], ["Ir", "2e", 0.5556, 0.25, 0.0178], ["Au", "2e", 0.8741, 0.25, 0.5424]], "relaxed_in": "r²SCAN", "starting_structure": "a calculated one from the Open Quantum Materials Database"}, "values": {"sites": {"Ir": {"isomer_shift_mm_per_s": 2.4, "quadrupole_splitting_mm_per_s": 1.15, "Vzz_1e21_V_per_m2": 7.42, "asymmetry": 0.15, "Vzz_axis": "at 88° to its shortest bond (to Ir)"}}}, "ground_state": {"method": "r²SCAN", "program": "dft", "energy_above_hull_meV_per_atom": 37, "magnetic_order": "none"}, "notes_on_the_results": {"notes": ["The parameters are for atoms at rest. Velocities are for the γ ray of 73 keV. The splitting has the sign of eQVzz, for the ground level's tabulated quadrupole moment Q of +751 mb (Stone, IAEA, INDC(NDS)-0833, 2021).", "By Löwdin's projections in the DFT code, Ir's d orbitals hold 8.02 electrons, and dxy + dx²−y² − (dxz + dyz)/2 − dz² is −0.20, with z along the axis of Vzz. These counts move charge from anions to cations, so they compare only between sites with like neighbours, and to about 0.03 electron. A positive imbalance makes Vzz more positive, but uneven p orbitals, which aren't counted, often outweigh it.", "The isomer shift is against Ir metal, from the density at the nucleus by a straight line that is fitted to the measured shifts of 7 sites. So few sites make the known error itself unsure, and five of them are complex ions, which we calculated in salts of our own choice."]}, "run_times": {"this_property": ["r²SCAN single point with electric field gradients (8 atoms, 1,540 k-points): 60 s on 16 vCPUs (Intel Xeon).", "r²SCAN single point with electric field gradients on a coarser k-mesh as a check (8 atoms, 672 k-points): 2.3 min on 4 vCPUs (Intel Xeon).", "r²SCAN single point (8 atoms, 336 k-points): 15 s on 16 vCPUs (AMD EPYC).", "Together these used 29 vCPU-minutes."]}}